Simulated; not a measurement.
{"formula": "Ho3Ni6Ga2", "space_group": "Im-3m", "property": "plasma frequency and Fermi velocity", "method": {"name": "r²SCAN", "program": "Our DFT code and BoltzTraP2 26.3.1", "known_error": "In our tests on 28 metals, its plasma frequencies missed the measured ones by 13% in the median and were mostly too high, most of all in the magnets Fe and FeSn, at 1.7 and 2.6 times the measured."}, "notes": ["BoltzTraP2 interpolated the bands from 1059 irreducible k-points. The sums over the Fermi surface are at 300 K, without spin–orbit coupling. The plasma frequency is Drude's, unscreened. All electrons are taken to have one mean free path λ, which isn't calculated. Correlations that make electrons heavier are left out.", "The remaining notes are on the crystal's structure and ground state.", "Ho is calculated as trivalent, with its 4f electrons held in the core, so their moment and levels are left out. Its PAW file is pslibrary's, regenerated with an added f projector that was set by agreement with VASP."], "values": {"plasma_frequency_eV": 2.2, "rms_fermi_velocity_1e5_m_per_s": 2.13, "resistivity_times_mean_free_path_1e-16_ohm_m2": 24.8}, "structure": {"cell": {"a": 8.793}, "sites": [["Ho", "12e", 0.2931, 0, 0], ["Ni", "24h", 0, 0.336, 0.336], ["Ga", "8c", 0.25, 0.25, 0.25]], "relaxed_in": "r²SCAN", "starting_structure": "a calculated one from the Materials Project"}, "ground_state": {"method": "r²SCAN", "program": "our DFT code", "energy_above_hull_meV_per_atom": 0, "magnetic_order_without_4f_moments": "none"}, "notes_on_the_results": {"notes": ["On their own k-mesh, these sums have 0.63 states per eV and atom at the Fermi level."]}, "run_times": {"this_property": ["Our DFT code, r²SCAN single point with band energies (22 atoms, 5×5×5 k-mesh, bands at 16 k-points): 29 s on 4 vCPUs (AMD EPYC).", "Our DFT code, r²SCAN single point with band energies, 11 runs (22 atoms, 5×5×5 k-mesh): from 13 s (bands at 35 k-points) to 65 s (bands at 320 k-points) on 16 vCPUs (AMD EPYC), summing to 8.6 min.", "BoltzTraP2, band interpolation and Boltzmann transport, 6 runs (22 atoms, 11 bands): from 5 s (16 irreducible k-points) to 35 s (1,059 irreducible k-points) on 4 vCPUs (AMD EPYC), summing to 66 s.", "Together these used 2.4 vCPU-hours."]}}